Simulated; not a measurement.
{"formula": "K2Tl2CrCl6", "space_group": "C2/m", "property": "Bader charges", "method": {"name": "r²SCAN+U+rVV10 (U = 1 eV on Cr), with Bader's analysis of the density", "program": "our DFT code", "known_error": "In our tests on over 100 crystals, our DFT code's and VASP's mean charges of an element differed by 0.01 e in the median, and by about 0.3 e at most, in perchlorates, where our DFT code's match a calculation with all the electrons."}, "notes": ["A Bader charge is not an oxidation state: in a salt it's usually smaller, and in an alloy it also counts how the atoms share the space.", "Our own script averages the atoms' charges, and gives any maximum of the density on a bond between two like atoms of a non-metal or metalloid to those atoms.", "The values leave out spin–orbit coupling.", "The remaining notes are on the crystal's structure and ground state.", "In our tests on five chlorides and bromides, the gap in r²SCAN with a U was up to 1.5 eV too narrow.", "r²SCAN+U+rVV10 can choose the wrong magnetic order, or give one to a crystal that really has none."], "caution": "The crystal's structure or ground state is in some doubt; see the notes after the results.", "structure": {"cell": {"a": 7.668, "b": 12.214, "c": 7.417, "beta": 108.34}, "sites": [["K", "4g", 0, 0.345, 0], ["Tl", "4h", 0, 0.1817, 0.5], ["Cr", "2a", 0, 0, 0], ["Cl", "4i", 0.2144, 0, 0.7398], ["Cl", "8j", 0.1985, 0.1386, 0.1939]], "relaxed_in": "r²SCAN+U+rVV10 (U = 1 eV on Cr)", "starting_structure": "a calculated one from the Alexandria database"}, "values": {"mean_charges_e": {"K": 0.85, "Tl": 0.73, "Cr": 1.38, "Cl": -0.76}, "mean_basin_volumes_Å3": {"K": 20.8, "Tl": 33.2, "Cr": 12.2, "Cl": 32.8}}, "ground_state": {"method": "r²SCAN+U+rVV10", "program": "our DFT code", "energy_above_hull_meV_per_atom": 56, "magnetic_order": "ferromagnetic", "kind_of_order_is_decided_in_this_method": false}, "notes_on_the_results": {"notes": ["The basins leave out 4% of the cell, where the density is under 0.001 electrons per bohr³.", "The remaining notes are on the crystal's structure and ground state.", "The magnetic order is undecided, since the lowest states are too close to rank with confidence. The spins lie 7.2 Å or more apart and hardly couple, so they would be paramagnetic at all but the lowest temperatures.", "The gap depends on the order: in r²SCAN+U+rVV10 and on the same k-points, another state, with opposed spins and no net moment, has a gap that is 0.14 eV wider."]}, "run_times": {"this_property": ["Our DFT code, r²SCAN+U+rVV10 single point with Bader charges (11 atoms, 150 k-points, spin-polarised): 29 s on 16 vCPUs (AMD EPYC)."]}}